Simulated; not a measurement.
{"material": "amorphous SiO₂/largely crystalline HfO₂ with an oxide layer of 75% Mo and 25% Ge", "family": "dipole layers between amorphous silica and largely crystalline hafnia", "design": {"dopant": "Ge", "codopant": "Mo", "share": 75}, "added_cations_1e14_per_cm2": {"Ge": 1.81, "Mo": 5.44}, "method": "Learned potentials made this structure. NEP89 quenched the two films, and PET-MAD relaxed them, and then, with every mass set to 25 u, melted the middle of the stack at 5000 K, held it at 3200 K for 4.5 ps, cooled it to 1400 K in 9 ps and then to 100 K, and relaxed it. r²SCAN at 500 eV (PAW, Γ point, dipole correction) then relaxed it for up to 12 steps, towards 0.12 eV/Å. Atoms tagged 0 stayed where the potentials put them, and those tagged 2 moved as one body. The undoped stacks' and crystalline oxides' values were calculated beforehand in the DFT code, with the same PAW files. A threshold shift is the vacuum step of a blank, which is the same stack with a layer of HfO₂, less this stack's.", "check_against_measurements": "This method missed its check: for six elements, differences between mean shifts were 0.32 V off, where 0.25 was allowed and predicting no change gives 0.44. That supports a large change's direction, and not its size. The other quantities are unchecked. No measured shift was compared for Ge. No measured shift was compared for Mo.", "limits": "There is no silicon channel, gate metal or fixed charge, and the layer was put at the interface by hand. The potentials have no explicit long-range electrostatics. PET-MAD's energies favour large dipoles more than r²SCAN's do, so it probably exaggerates differences between layers. The slab's free faces can set its gap. The melt's height is fixed by an assumed volume for each oxide, which the added thickness mostly repeats.", "note": "This is one small glass. Its step scatters from glass to glass by 0.6 to 1.2 V, depending on the layer, so only the mean of many is a prediction. A state's shares are as the DFT code divides it among the atoms, and another division would give other shares.", "zero_of_the_shifts": "The blank only adds HfO₂ to HfO₂, which should shift nothing, yet its vacuum step lies 0.26 ± 0.05 V from that of the stack with no layer, for an unknown cause. So the zero of these shifts is unsure by about that much, and those from the blank were mostly more negative than the measured ones. This layer's mean shift is negative from the blank and positive from the stack with no layer, so the calculation doesn't show which way it moves a threshold.", "threshold_shift_of_all_cells_V": {"mean": -0.179, "standard_error": 0.084, "cells": 123, "mean_from_the_stack_with_no_layer": 0.086}, "r2SCAN": {"vacuum_step_hafnia_less_silica_eV": -1.05, "slab_gap_eV": 2.348, "highest_filled_state_shares": {"Si": 0.0, "O": 0.95, "Hf": 0.05, "Mo": 0.0, "Ge": 0.0}, "lowest_empty_state_shares": {"Si": 0.01, "O": 0.39, "Hf": 0.01, "Mo": 0.59, "Ge": 0.0}, "threshold_shift_V": -0.783, "largest_force_left_eV_per_angstrom": 0.549, "dopants": {"Ge": {"effective_coordination_number": 5.18, "oxygen_bond_angstrom": 1.888, "share_of_its_oxygens_on_Si": 0.09, "share_of_its_oxygens_on_Hf": 1.0}, "Mo": {"effective_coordination_number": 3.92, "oxygen_bond_angstrom": 1.78, "share_of_its_oxygens_on_Si": 0.25, "share_of_its_oxygens_on_Hf": 0.42}}, "Si_O_Si_bridges": 43, "oxygens_on_one_Si": 10, "O_O_bonds": 0}, "structure_from_the_learned_potentials": {"cell_angstrom": [10.5, 10.5, 31.0], "elements": "Si O O O O Si O Si O O O O O O O O Si O O O O Si Si O Si Si Si Si O O O O O O O O O Si O O O Si Si O O O Si O Si Si Si Si O O Si O O O O O O O Si Si O O Si Si O Si O O Hf O O O Hf O O Hf O Hf Hf Hf O O O Hf Hf Hf O O O O O O O O O O O Hf O Hf Hf O O O Hf Hf O Hf O Hf O O O O O Hf Hf O O O O O Hf O O O O Hf Hf O Hf O O O O O O O Hf Hf Mo Mo O O Ge O O O O O O Mo Mo O Mo O O Mo O O O O O O O O Ge O O O", "tags": "111110011001101000000000011101110111111111001001100110110110101100000001212111111121211212121212122122221121111111212222212221112212211122221222111111111111111111111111111111", "positions_angstrom": [[0.12, 9.131, 11.086], [6.225, 3.689, 11.542], [5.72, 3.429, 17.041], [1.302, 7.999, 11.271], [3.996, 0.201, 10.562], [8.188, 0.898, 7.076], [1.486, 5.811, 5.427], [3.842, 1.303, 11.76], [10.33, 6.088, 11.91], [5.612, 6.841, 7.424], [10.018, 4.666, 8.686], [8.487, 3.59, 10.273], [5.336, 3.626, 14.034], [2.063, 1.444, 8.047], [9.228, 8.994, 10.227], [3.98, 1.221, 6.098], [5.26, 0.381, 6.669], [0.76, 6.857, 7.742], [5.217, 0.581, 8.27], [10.128, 4.132, 6.18], [8.543, 2.496, 7.403], [6.962, 6.324, 8.222], [1.515, 7.2, 6.336], [6.756, 0.891, 6.264], [4.861, 9.972, 9.378], [1.324, 6.38, 11.388], [9.906, 2.791, 10.524], [9.145, 2.731, 13.387], [9.312, 0.175, 6.102], [3.271, 2.759, 11.229], [7.776, 5.752, 11.726], [1.931, 6.763, 14.383], [3.102, 7.544, 6.55], [9.917, 9.15, 12.557], [5.304, 1.475, 12.451], [2.858, 0.896, 12.996], [6.327, 9.439, 9.996], [8.857, 0.819, 18.213], [1.034, 10.35, 10.421], [10.289, 1.751, 9.343], [6.556, 5.398, 9.51], [6.145, 2.774, 12.873], [1.259, 4.335, 6.14], [4.125, 8.691, 8.685], [1.644, 5.93, 9.883], [7.865, 5.227, 7.357], [2.407, 1.551, 6.417], [8.694, 7.052, 13.77], [9.009, 5.8, 12.751], [0.943, 5.465, 8.563], [9.067, 4.085, 7.435], [7.836, 9.152, 9.38], [9.201, 4.364, 13.457], [0.387, 9.993, 7.966], [8.954, 8.727, 13.751], [10.118, 2.124, 14.518], [1.448, 0.438, 5.721], [9.613, 2.076, 11.962], [2.336, 5.286, 12.102], [7.754, 7.709, 8.655], [0.786, 3.626, 10.74], [8.077, 10.421, 8.421], [7.273, 4.594, 10.714], [2.043, 3.701, 11.772], [0.643, 8.482, 5.784], [5.111, 9.277, 6.345], [0.287, 9.986, 6.343], [4.492, 8.036, 7.228], [2.027, 2.975, 5.683], [0.948, 0.635, 8.967], [1.867, 4.512, 7.644], [1.512, 3.048, 13.131], [8.524, 9.66, 24.034], [6.122, 2.546, 21.971], [4.643, 9.654, 25.521], [3.544, 9.605, 21.931], [2.636, 2.692, 20.051], [0.856, 7.221, 19.822], [3.425, 0.766, 19.988], [8.368, 7.087, 16.216], [1.606, 9.044, 15.896], [4.981, 7.854, 21.425], [0.689, 0.899, 25.132], [2.347, 9.591, 20.261], [7.409, 0.912, 23.751], [6.861, 4.348, 19.957], [6.08, 6.118, 21.596], [5.94, 0.906, 25.145], [5.246, 4.199, 21.519], [3.281, 6.145, 24.04], [6.672, 8.145, 16.053], [1.834, 9.647, 25.559], [4.567, 3.331, 19.767], [4.643, 6.148, 25.522], [3.578, 5.984, 21.85], [1.835, 6.144, 25.559], [8.721, 6.322, 21.938], [7.088, 6.16, 25.573], [1.838, 2.645, 25.558], [6.028, 9.659, 21.598], [4.693, 4.404, 23.557], [0.691, 7.897, 25.136], [4.689, 0.902, 23.56], [0.69, 4.397, 25.135], [7.634, 6.238, 20.181], [3.282, 7.74, 20.167], [4.646, 2.656, 25.514], [1.397, 9.61, 18.436], [10.364, 5.985, 18.372], [10.124, 7.889, 21.489], [4.395, 5.615, 15.867], [5.008, 0.946, 21.465], [2.933, 3.581, 17.915], [10.43, 4.165, 21.513], [9.936, 0.911, 23.548], [3.501, 2.689, 21.916], [9.94, 7.905, 23.552], [4.693, 7.896, 23.562], [9.893, 9.66, 25.506], [5.94, 4.407, 25.147], [8.526, 6.16, 24.04], [1.753, 4.598, 20.233], [7.411, 7.908, 23.755], [7.089, 2.658, 25.567], [7.086, 9.658, 25.564], [8.776, 9.873, 21.886], [6.443, 2.77, 18.86], [9.974, 7.892, 17.509], [2.162, 0.897, 23.744], [9.894, 6.155, 25.513], [0.703, 9.818, 21.348], [8.524, 2.661, 24.036], [3.279, 9.648, 24.042], [8.836, 8.008, 20.009], [7.511, 9.633, 20.11], [7.564, 2.371, 13.532], [9.938, 4.408, 23.551], [2.167, 7.895, 23.75], [7.411, 4.414, 23.756], [2.163, 4.396, 23.745], [9.039, 2.575, 21.904], [9.897, 2.656, 25.508], [5.942, 7.904, 25.149], [3.279, 2.648, 24.037], [0.391, 9.385, 16.985], [6.171, 9.527, 14.94], [1.986, 1.525, 15.886], [1.766, 6.342, 17.34], [9.954, 0.956, 21.538], [8.307, 6.173, 18.029], [10.039, 0.577, 17.072], [0.849, 6.184, 22.026], [6.339, 7.893, 19.836], [0.785, 10.411, 14.012], [7.881, 10.034, 18.152], [1.432, 1.432, 14.145], [1.399, 5.805, 15.668], [0.841, 2.259, 21.197], [1.527, 2.895, 17.212], [10.08, 5.91, 15.845], [6.299, 0.982, 19.801], [5.654, 4.524, 15.63], [8.186, 2.264, 18.042], [9.32, 0.641, 19.814], [7.5, 9.44, 13.569], [7.163, 5.442, 15.542], [1.886, 4.085, 15.513], [0.218, 4.047, 17.588], [9.557, 5.005, 19.952], [6.141, 0.534, 15.732], [2.159, 6.29, 20.785], [9.361, 8.825, 15.324], [1.313, 1.807, 18.601], [4.641, 9.234, 14.293]]}, "structure_after_r2SCAN": {"cell_angstrom": [10.5, 10.5, 31.0], "elements": "Si O O O O Si O Si O O O O O O O O Si O O O O Si Si O Si Si Si Si O O O O O O O O O Si O O O Si Si O O O Si O Si Si Si Si O O Si O O O O O O O Si Si O O Si Si O Si O O Hf O O O Hf O O Hf O Hf Hf Hf O O O Hf Hf Hf O O O O O O O O O O O Hf O Hf Hf O O O Hf Hf O Hf O Hf O O O O O Hf Hf O O O O O Hf O O O O Hf Hf O Hf O O O O O O O Hf Hf Mo Mo O O Ge O O O O O O Mo Mo O Mo O O Mo O O O O O O O O Ge O O O", "tags": "111110011001101000000000011101110111111111001001100110110110101100000001212111111121211212121212122122221121111111212222212221112212211122221222111111111111111111111111111111", "positions_angstrom": [[0.134, 9.14, 11.143], [6.586, 4.064, 11.887], [6.48, 2.911, 17.12], [1.356, 8.034, 11.269], [4.066, 0.211, 10.602], [8.188, 0.898, 7.076], [1.486, 5.811, 5.427], [4.087, 1.418, 11.71], [10.819, 6.091, 12.476], [5.612, 6.841, 7.424], [10.018, 4.666, 8.686], [8.563, 3.526, 10.312], [5.603, 3.436, 14.233], [2.063, 1.444, 8.047], [9.218, 9.025, 10.297], [3.98, 1.221, 6.098], [5.26, 0.381, 6.669], [0.76, 6.857, 7.742], [5.217, 0.581, 8.27], [10.128, 4.132, 6.18], [8.543, 2.496, 7.403], [6.962, 6.324, 8.222], [1.515, 7.2, 6.336], [6.756, 0.891, 6.264], [4.861, 9.972, 9.378], [1.51, 6.422, 11.446], [10.005, 2.774, 10.548], [9.342, 2.648, 13.399], [9.312, 0.175, 6.102], [3.39, 2.776, 11.102], [8.398, 5.912, 11.473], [2.784, 6.191, 14.52], [3.102, 7.544, 6.55], [9.965, 9.056, 12.646], [5.624, 1.678, 12.154], [3.328, 1.157, 13.13], [6.329, 9.428, 9.986], [9.595, 0.102, 18.405], [1.022, 10.36, 10.432], [10.328, 1.773, 9.325], [6.686, 5.433, 9.583], [6.422, 2.838, 12.935], [1.259, 4.335, 6.14], [4.125, 8.691, 8.685], [1.498, 5.978, 9.919], [7.865, 5.227, 7.357], [2.407, 1.551, 6.417], [8.774, 6.934, 13.866], [9.291, 5.779, 12.814], [0.943, 5.465, 8.563], [9.067, 4.085, 7.435], [7.848, 9.152, 9.394], [9.236, 4.27, 13.344], [0.387, 9.993, 7.966], [9.235, 8.569, 13.987], [10.389, 2.129, 14.515], [1.448, 0.438, 5.721], [9.792, 2.008, 11.967], [2.652, 5.307, 11.896], [7.754, 7.709, 8.655], [0.872, 3.646, 10.745], [8.077, 10.421, 8.421], [7.546, 4.726, 10.767], [2.207, 3.738, 11.692], [0.643, 8.482, 5.784], [5.111, 9.277, 6.345], [0.287, 9.986, 6.343], [4.492, 8.036, 7.228], [2.027, 2.975, 5.683], [0.948, 0.635, 8.967], [1.867, 4.512, 7.644], [1.712, 3.13, 13.092], [9.319, 8.849, 24.14], [6.876, 1.724, 22.046], [5.438, 8.842, 25.627], [4.302, 8.774, 21.984], [3.342, 1.895, 20.133], [1.702, 6.593, 19.969], [4.072, -0.037, 20.062], [9.03, 6.601, 16.308], [2.125, 8.73, 15.628], [5.765, 7.056, 21.538], [1.484, 0.088, 25.238], [3.086, 8.721, 20.279], [8.204, 0.1, 23.857], [7.568, 3.536, 19.972], [6.854, 5.291, 21.7], [6.736, 0.095, 25.251], [6.004, 3.364, 21.607], [4.076, 5.333, 24.146], [7.323, 7.698, 16.449], [2.629, 8.835, 25.665], [5.281, 2.479, 19.844], [5.438, 5.337, 25.628], [4.357, 5.191, 21.98], [2.631, 5.333, 25.665], [9.511, 5.461, 22.039], [7.884, 5.349, 25.679], [2.633, 1.834, 25.664], [6.803, 8.872, 21.726], [5.488, 3.593, 23.663], [1.486, 7.086, 25.242], [5.484, 0.09, 23.666], [1.485, 3.586, 25.241], [8.375, 5.403, 20.285], [4.114, 6.897, 20.236], [5.441, 1.845, 25.62], [2.27, 8.907, 18.35], [11.055, 5.498, 18.528], [10.891, 7.125, 21.611], [5.059, 5.219, 16.398], [5.732, 0.131, 21.532], [3.637, 2.941, 17.931], [11.154, 3.446, 21.6], [10.731, 0.1, 23.654], [4.267, 1.89, 22.002], [10.736, 7.094, 23.658], [5.488, 7.085, 23.668], [10.688, 8.849, 25.612], [6.735, 3.595, 25.253], [9.322, 5.349, 24.146], [2.526, 3.838, 20.354], [8.206, 7.097, 23.861], [7.884, 1.847, 25.673], [7.881, 8.847, 25.67], [9.576, 9.008, 21.999], [7.096, 1.952, 18.864], [10.707, 7.317, 17.502], [2.958, 0.086, 23.85], [10.69, 5.344, 25.619], [1.49, 9.041, 21.403], [9.32, 1.85, 24.142], [4.074, 8.836, 24.148], [9.646, 7.161, 20.091], [8.286, 8.835, 20.251], [7.778, 2.226, 13.593], [10.733, 3.597, 23.657], [2.962, 7.084, 23.856], [8.206, 3.602, 23.862], [2.958, 3.585, 23.851], [9.81, 1.798, 22.015], [10.692, 1.845, 25.614], [6.737, 7.093, 25.255], [4.074, 1.837, 24.143], [1.135, 8.832, 16.968], [6.728, 9.282, 15.734], [2.238, 1.101, 15.903], [2.294, 5.816, 17.297], [10.766, 0.205, 21.658], [9.058, 5.56, 18.068], [10.734, -0.059, 17.213], [1.624, 5.418, 22.117], [7.136, 7.1, 19.977], [1.145, 10.558, 13.61], [8.68, 9.279, 18.305], [1.74, 1.516, 14.135], [1.965, 5.245, 15.63], [1.611, 1.506, 21.34], [2.136, 2.391, 17.315], [10.67, 5.516, 15.5], [7.003, 0.154, 19.885], [6.22, 4.139, 15.857], [8.942, 1.546, 18.251], [10.092, -0.133, 19.974], [7.878, 9.455, 14.221], [7.73, 5.028, 15.658], [2.49, 3.508, 15.514], [0.877, 3.633, 17.589], [10.328, 4.308, 20.011], [6.725, 0.114, 16.826], [2.962, 5.508, 20.903], [9.959, 8.411, 15.43], [1.87, 1.295, 18.698], [5.157, 9.09, 15.156]]}, "run_times": ["melt and quench of 2 cells with the learned potential PET-MAD, 64 runs (174 atoms): 3,781 to 7,024 s each on 4 vCPUs (AMD EPYC, Intel Xeon).", "r²SCAN relaxation, 128 runs (174 atoms): 132 to 1,080 s each on 16 vCPUs (AMD EPYC, Intel Xeon).", "HSE06 single point, 3 runs (174 atoms): 662 to 1,084 s each on 16 vCPUs (AMD EPYC, Intel Xeon)."]}